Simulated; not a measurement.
{"property": "formation energy and charge levels of a defect in a 2D semiconductor or insulator", "host": "monolayer h-BN (honeycomb)", "formula": "BN", "defect": "vanadium (V) on a site of N", "symbol": "V_N", "series": ["Atoms on a site of N, in monolayer h-BN, with what is put in changing", "Monolayers with V on the site of an anion, with the host changing"], "method": "Plane-wave PAW DFT in our DFT code, on a free-standing monolayer that repeats only in its plane, with no symmetry and no vibrations. r²SCAN+rVV10 made 96 rough relaxations in a cell of 50 sites at one k-point, from different sites, remade bonds, random moves and net spins, and from the lowest neutral shapes among 120 relaxations in a learned potential. The search had no starts from the learned potential PET-MAD. In 3,051 other cases its starts gave a neutral form over 0.1 eV (4% of a typical gap) below the other first starts' in 1.0%, and such a form of another defect in 2.4%. That test covered only neutral states. r²SCAN+rVV10 relaxed the lowest few at each charge in the main cell of 162 sites at Γ, and HSE06, which has no dispersion here, relaxed the lowest few of those, and each charge's shape at the next. r²SCAN+rVV10 also tried HSE06's lowest. rev-vdW-DF2 relaxed only r²SCAN+rVV10's lowest, or failing that HSE06's. Each of these three functionals has its own lattice, which is held. Forces were brought under 0.025 eV/Å. The charges from −2 to +2 were tried. The screened hybrid is a single point on HSE06's structure. It is r²SCAN with a share of exact exchange that follows the sheet's calculated screening, from 18% at short range to 100% at long range. Spin–orbit coupling is only in the values that name it, which are single points with any moment along the normal. Each listed charge's lowest state in the main cell was tested by our DFT code's search for lower electronic states. A charged cell is corrected to a lone defect by our own form of the dielectric-slab correction (after Komsa and others, Phys. Rev. X 4, 031044), with r²SCAN+rVV10's static polarisabilities and the far atoms' potentials.", "lab_check_and_known_error": "This kind missed its lab check for levels, sites and ionisation energies, and passed it for the type of doping. The levels were measured by tunnelling in Mo and W dichalcogenides on substrates, while these sheets are free, and are themselves uncertain by 0.1 to 0.35 eV. With spin–orbit shifts added, HSE06's one-electron levels missed 21 measured depths by 0.30 eV on average (14% of the gap, against a mark of 10%), mostly by being shallower, and ordered 87% of clearly different pairs rightly. Its charge transition levels missed 12 by 0.29 eV (15%), the screened hybrid's by 0.27 (14%), and both ordered only 55% rightly. HSE06 had the measured type of doping in 24 of 26 cases, and the site, shape or spin in 10 of 14, some of them measured on thicker crystals, and two hosts' ionisation energies missed by 3% on average. Before doubtful measurements were set aside those were 25 of 29, 10 of 15 and, for three hosts, 6%. No formation energy was checked against a measurement. In r²SCAN+rVV10, and mostly in Mo and W dichalcogenides, a cell about twice as large moved formation energies and levels by 0.02 eV on average (under 1% of the mean energy or gap), though a shallow carrier's can move by 0.2. In that functional VASP repeated 49 formation energies to 0.02 eV on average (0.7% of their mean size), and 99 levels to under 0.01 eV (0.3% of the gap). In 59 cases from across this kind, a search with three times the starts found an HSE06 state that was over 0.1 eV lower (4% of a typical gap) at 10 of 195 charges, by up to 0.85 eV, though at none in a Mo or W dichalcogenide.", "definitions": "A defect counts as named while its guests stay near their sites and no other atom leaves its own by most of a bond. Other defects of the same atoms, such as swaps, weren't searched in full. Charge transition levels are thermodynamic, between the lowest shapes and spins found at each charge, and include the weakly screened energy of charging a sheet in vacuum. Of the band gaps, only the screened hybrid's and G₀W₀'s have that energy too, so a level just beyond another method's edge (a negative depth) can be inside a free sheet's gap. The screened hybrid's depths can be a few tenths of an eV too large, as its gap is mostly wider than G₀W₀'s and lacks spin–orbit coupling. A substrate or a dielectric would narrow the gap, and make donors and acceptors shallower. A carrier spreads over the cell if its mean weight on the outer half of the atoms is over 60% of that on all. A charge that is only such a carrier isn't counted, and a method that doesn't hold a charge has no value for its levels. A defect that is positive at mid-gap acts as a donor, and one that is negative as an acceptor, while a neutral one may still be a deep trap. There two charges are given where a level lies within 0.1 eV, and a neutral defect's spread carrier counts as given up. The screening length is 2π times the in-plane polarisability. One-electron levels are Kohn–Sham eigenvalues above that method's valence band, aligned by the far atoms with no charge correction. They're among the ten bands on either side of the last filled one, less those that spread over the cell. Without spin or spin–orbit coupling each holds two electrons. HSE06's solid reservoirs have r²SCAN+rVV10's cells, which are scaled to its own minimum unless they hold layers, chains or molecules. In a limit that is rich in one of the host's elements, the monolayer sets the other's, and no further compound is considered. A method in which the monolayer is unstable against its elements has no such limits. Heights count from the bent sheet, and nearest atoms are in Å from the defect's middle, with z along the normal. Moments are Hirshfeld's. A small v is a vacancy.", "notes": ["The bottom of this sheet's conduction band is a weakly bound state near the vacuum level, so depths from it are less sure.", "HSE06 suits metals poorly, so its formation energies that rest on metallic vanadium are less sure, though the levels don't rest on that. In HSE06, r²SCAN+rVV10 and rev-vdW-DF2 that metal has a cohesion of about 3.5, 4.9 and 5.6 eV an atom.", "In HSE06 and r²SCAN+rVV10 neutral V_N is metastable, since the same atoms are lower as another defect, which is described at the end. No barrier between them was calculated, and no other neutral value is of that form.", "V_N(+2) is counted, in r²SCAN+rVV10 and the runs that start from it, with a net spin of 2 μB and another shape. There: One V lies 1.48 Å along the normal and 0.92 Å sideways from a site of N, with 4 B at 2.02 (×2), 2.47 and 2.76 Å and 2 N at 2.21 Å. The sheet bends by 0.4 Å across the cell.", "V_N(+2) has another spin within 0.05 eV in HSE06, so its spin is undecided.", "V_N(0) has another spin within 0.05 eV in HSE06, so its spin is undecided.", "V_N(-1) bends or strains the whole cell, so its energy depends on the cell's size.", "In HSE06 the level to the charge -2 lies well inside the conduction band, and isn't listed."], "host_values": {"lattice_constants_Å": {"HSE06": [2.495], "r²SCAN+rVV10": [2.499], "rev-vdW-DF2": [2.509]}, "bonds_in_HSE06_Å": {"B–N": [1.44]}, "band_gap_eV": {"HSE06": 5.67, "screened hybrid": 7.72, "r²SCAN+rVV10": 5.21, "rev-vdW-DF2": 4.36, "r²SCAN+rVV10 with spin–orbit coupling": 5.21, "G₀W₀ from r²SCAN, on HSE06's structure": 7.34}, "valence_band_from_the_vacuum_eV": {"HSE06": -6.57, "screened hybrid": -7.85, "r²SCAN+rVV10": -6.04, "rev-vdW-DF2": -5.97, "r²SCAN+rVV10 with spin–orbit coupling": -6.04}, "static_screening_length_in_r²SCAN+rVV10_Å": 8.6, "formation_energy_eV_per_formula_unit": {"HSE06": -2.67, "r²SCAN+rVV10": -2.69, "rev-vdW-DF2": -2.55}}, "formation_energy_when_neutral_eV": {"caution": "Some of these results are doubtful; see the notes after them.", "from non-magnetic bcc V and N₂ gas": {"HSE06": 9.43, "r²SCAN+rVV10": 10.26, "rev-vdW-DF2": 10.33}, "on the two limits": "They are lower bounds, since a guest's own compounds with the host's elements may form first, which can raise them by several eV.", "B-rich, with V from non-magnetic bcc V": {"HSE06": 6.77, "r²SCAN+rVV10": 7.57, "rev-vdW-DF2": 7.78}, "N-rich, with V from non-magnetic bcc V": {"HSE06": 9.43, "r²SCAN+rVV10": 10.26, "rev-vdW-DF2": 10.33}, "notes_on_the_results": {"caution": ["At the charge 0 the same atoms were 0.4 eV lower as another defect, in HSE06, which isn't counted. The defect bends or strains the whole cell, so its energies depend on the cell's size, and a substrate would change them."]}}, "charge_with_the_Fermi_level_at_mid_gap": {"HSE06": "0", "screened hybrid": "0", "r²SCAN+rVV10": "0", "rev-vdW-DF2": "0"}, "charges_stable_within_the_gap": {"HSE06": [1, 0, -1], "screened hybrid": [2, 1, 0, -1]}, "charge_transition_levels": [{"transition": "(+2/+1)", "caution": "Some of these results are doubtful; see the notes after them.", "from_the_vacuum_eV": {"HSE06": -7.48, "screened hybrid": -7.61, "r²SCAN+rVV10": -7.49, "rev-vdW-DF2": -7.46, "r²SCAN+rVV10 with spin–orbit coupling": -7.49}, "above_the_valence_band_eV": {"HSE06": -0.91, "screened hybrid": 0.24, "r²SCAN+rVV10": -1.45, "rev-vdW-DF2": -1.48, "r²SCAN+rVV10 with spin–orbit coupling": -1.45}, "below_the_conduction_band_eV": {"HSE06": 6.58, "screened hybrid": 7.48, "r²SCAN+rVV10": 6.66, "rev-vdW-DF2": 5.85, "r²SCAN+rVV10 with spin–orbit coupling": 6.66}, "notes_on_the_results": {"caution": ["At the charge +2, r²SCAN+rVV10 has another shape or spin than HSE06, and rev-vdW-DF2 starts from that."]}}, {"transition": "(+1/0)", "caution": "Some of these results are doubtful; see the notes after them.", "from_the_vacuum_eV": {"HSE06": -4.7, "screened hybrid": -4.67, "r²SCAN+rVV10": -4.71, "rev-vdW-DF2": -5.04, "r²SCAN+rVV10 with spin–orbit coupling": -4.71}, "above_the_valence_band_eV": {"HSE06": 1.86, "screened hybrid": 3.17, "r²SCAN+rVV10": 1.34, "rev-vdW-DF2": 0.94, "r²SCAN+rVV10 with spin–orbit coupling": 1.33}, "below_the_conduction_band_eV": {"HSE06": 3.8, "screened hybrid": 4.55, "r²SCAN+rVV10": 3.87, "rev-vdW-DF2": 3.42, "r²SCAN+rVV10 with spin–orbit coupling": 3.87}, "notes_on_the_results": {"caution": ["At the charge 0 the same atoms were 0.4 eV lower as another defect, in HSE06, which isn't counted."]}}, {"transition": "(0/-1)", "caution": "Some of these results are doubtful; see the notes after them.", "from_the_vacuum_eV": {"HSE06": -2.12, "screened hybrid": -2.03, "r²SCAN+rVV10": -2.22, "rev-vdW-DF2": -2.77, "r²SCAN+rVV10 with spin–orbit coupling": -2.22}, "above_the_valence_band_eV": {"HSE06": 4.45, "screened hybrid": 5.82, "r²SCAN+rVV10": 3.82, "rev-vdW-DF2": 3.2, "r²SCAN+rVV10 with spin–orbit coupling": 3.82}, "below_the_conduction_band_eV": {"HSE06": 1.22, "screened hybrid": 1.9, "r²SCAN+rVV10": 1.39, "rev-vdW-DF2": 1.16, "r²SCAN+rVV10 with spin–orbit coupling": 1.39}, "notes_on_the_results": {"caution": ["At the charge 0 the same atoms were 0.4 eV lower as another defect, in HSE06, which isn't counted."]}}], "agreement_of_the_methods": "HSE06, r²SCAN+rVV10 and rev-vdW-DF2 agree on the sign of the formation energy from the elements, and span 0.90 eV, or 9% of the largest. HSE06, screened hybrid, r²SCAN+rVV10 and rev-vdW-DF2 agree on its charge at mid-gap. From the vacuum, the 4 functionals' (+2/+1) levels span 0.15 eV, or 3% of HSE06's gap. From the vacuum, the 4 functionals' (+1/0) levels span 0.37 eV, or 7% of HSE06's gap. From the vacuum, the 4 functionals' (0/-1) levels span 0.74 eV, or 13% of HSE06's gap.", "states": [{"charge": 2, "method": "HSE06", "net_spin_μB": 4, "structure": "One V lies 1.78 Å along the normal and 0.61 Å sideways from a site of N, with 3 B at 2.19, 2.30 and 2.67 Å and 1 N at 2.46 Å. The sheet bends by 0.3 Å across the cell.", "largest_moments_μB": ["V 3.44", "B 0.14", "B 0.09", "N 0.06"], "Bader_charges_e": ["V +0.96"], "one_electron_levels_in_the_gap_eV": {"HSE06": ["1.71: up, empty, 62% on V, 25% on B, 13% on N", "2.12: up, empty, 84% on V, 10% on B, 5% on N", "2.94: up, empty, 49% on B, 34% on V, 17% on N", "3.09: up, empty, 43% on V, 42% on B, 15% on N", "3.96: up, empty, 61% on B, 22% on V, 17% on N", "4.67: up, empty, 69% on B, 22% on N, 9% on V", "4.98: up, empty, 72% on B, 22% on N, 5% on V", "5.15: up, empty, 67% on B, 26% on N, 8% on V", "1.94: down, empty, 51% on B, 32% on V, 17% on N", "2.24: down, empty, 47% on B, 33% on V, 19% on N", "2.62: down, empty, 45% on B, 40% on V, 15% on N", "3.39: down, empty, 54% on V, 32% on B, 14% on N", "3.72: down, empty, 81% on V, 12% on B, 7% on N", "4.11: down, empty, 60% on V, 27% on B, 13% on N", "4.44: down, empty, 48% on V, 37% on B, 15% on N", "4.66: down, empty, 56% on V, 30% on B, 13% on N", "4.79: down, empty, 44% on V, 38% on B, 18% on N", "5.01: down, empty, 56% on B, 22% on N, 22% on V"], "r²SCAN+rVV10 with spin–orbit coupling": ["0.79: empty", "0.86: empty", "0.97: empty", "1.17: empty", "1.40: empty", "1.56: empty", "1.76: empty", "2.42: empty", "2.70: empty", "3.12 (×2): empty", "3.44: empty", "3.88: empty", "4.07: empty", "4.11: empty", "4.25 (×2): empty", "4.47: empty", "4.52: empty", "4.63: empty"]}, "charge_correction_eV": 3.74, "nearest_atoms": ["V 0.07 0.30 -1.97", "B -0.05 -1.78 -0.29", "B 1.27 0.40 -0.14", "B -1.43 0.47 -0.23", "N 1.15 1.81 -0.35", "N -1.30 -2.42 -0.29", "N 1.18 -2.44 -0.15", "N -1.33 1.86 -0.15", "N 2.43 -0.31 0.03", "N -2.58 -0.30 -0.14", "B -0.09 2.60 -0.21", "B -2.59 -1.75 -0.20", "B 2.46 -1.76 -0.01"], "next_states_found": [{"higher_by_eV": {"HSE06": 0.0}, "net_spin_μB": 2, "structure": "One V lies 1.49 Å along the normal and 0.93 Å sideways from a site of N, with 4 B at 2.04 (×2), 2.47 and 2.78 Å and 2 N at 2.21 Å. The sheet bends by 0.3 Å across the cell."}]}, {"charge": 1, "method": "HSE06", "net_spin_μB": 5, "structure": "One V lies 1.80 Å along the normal from a site of N, with 3 B at 2.25 Å. The sheet bends by 0.5 Å across the cell.", "largest_moments_μB": ["V 3.78", "B 0.24", "B 0.24", "B 0.24", "N 0.06", "N 0.06", "N 0.06"], "Bader_charges_e": ["V +0.65"], "one_electron_levels_in_the_gap_eV": {"HSE06": ["0.29 (×2): up, filled, 80% on V, 11% on N, 9% on B", "0.66: up, filled, 71% on V, 15% on N, 14% on B", "3.14: up, empty, 76% on V, 18% on B, 6% on N", "4.19 (×2): up, empty, 61% on V, 25% on B, 14% on N", "4.32: up, empty, 58% on B, 26% on V, 16% on N", "3.25 (×2): down, empty, 54% on B, 30% on V, 15% on N", "3.31: down, empty, 42% on V, 41% on B, 17% on N", "4.83: down, empty, 44% on V, 42% on B, 14% on N", "5.44 (×2): down, empty, 47% on B, 36% on V, 17% on N", "5.53: down, empty, 54% on V, 25% on B, 21% on N", "5.59 (×2): down, empty, 37% on B, 36% on V, 27% on N"], "r²SCAN+rVV10 with spin–orbit coupling": ["0.54: filled", "0.65: filled", "0.68: filled", "2.33 (×3): empty", "2.82: empty", "3.35 (×2): empty", "3.65: empty", "4.41: empty", "4.52 (×2): empty", "4.57: empty", "5.02 (×4): empty", "5.17 (×2): empty", "5.20: empty"]}, "charge_correction_eV": 0.97, "nearest_atoms": ["V 0.00 0.00 -2.24", "B 0.00 -1.53 -0.59", "B -1.32 0.76 -0.59", "B 1.32 0.76 -0.59", "N -1.25 2.16 -0.38", "N 1.25 -2.16 -0.38", "N 2.50 0.00 -0.38", "N 1.25 2.16 -0.38", "N -2.50 0.00 -0.38", "N -1.25 -2.16 -0.38", "B 2.51 -1.45 -0.33", "B 0.00 2.90 -0.33", "B -2.51 -1.45 -0.33"], "next_states_found": [{"higher_by_eV": {"HSE06": 0.09}, "net_spin_μB": 3, "structure": "One V lies 1.69 Å along the normal and 0.46 Å sideways from a site of N, with 3 B at 2.09, 2.11 and 2.44 Å and 1 N at 2.49 Å. The sheet bends by 0.6 Å across the cell."}, {"higher_by_eV": {"HSE06": 0.17}, "net_spin_μB": 1, "structure": "One V lies 1.40 Å along the normal and 0.59 Å sideways from a site of N, with 4 B at 1.97 (×2), 2.25 and 2.66 Å and 2 N at 2.40 Å. The sheet bends by 0.4 Å across the cell."}]}, {"charge": 0, "method": "HSE06", "net_spin_μB": 4, "structure": "One V lies 1.78 Å along the normal and 0.08 Å sideways from a site of N, with 3 B at 2.11 and 2.21 (×2) Å. The sheet bends by 0.6 Å across the cell.", "largest_moments_μB": ["V 3.25", "B 0.19", "B 0.19", "N 0.06", "N 0.06"], "Bader_charges_e": ["V +0.59"], "one_electron_levels_in_the_gap_eV": {"HSE06": ["1.02 (×2): up, filled, 60% on V, 26% on B, 14% on N", "1.70: up, filled, 75% on V, 16% on B, 9% on N", "1.73: up, filled, 83% on V, 10% on B, 7% on N", "2.18: up, filled, 62% on V, 24% on B, 14% on N", "4.52: up, empty, 89% on V, 8% on B", "5.11: up, empty, 43% on V, 41% on B, 16% on N", "5.23 (×2): up, empty, 45% on V, 36% on B, 18% on N", "1.92: down, filled, 53% on B, 29% on V, 17% on N", "4.26: down, empty, 45% on B, 41% on V, 15% on N", "4.65: down, empty, 51% on B, 35% on V, 15% on N", "5.44: down, empty, 46% on V, 38% on B, 17% on N"], "r²SCAN+rVV10 with spin–orbit coupling": ["1.03: filled", "1.14: filled", "1.73: filled", "1.85: filled", "2.05: filled", "2.09: filled", "3.55 (×2): empty", "3.59: empty", "4.38: empty", "4.46: empty", "4.58: empty", "4.91: empty", "5.09: empty"]}, "nearest_atoms": ["V -0.04 -0.02 -2.28", "B -0.06 -1.40 -0.56", "B -1.24 0.65 -0.56", "B 1.43 0.83 -1.02", "N 1.24 -2.07 -0.41", "N -1.17 2.11 -0.41", "N -2.48 -0.01 -0.27", "N -1.25 -2.15 -0.26", "N 2.58 0.06 -0.56", "N 1.34 2.21 -0.56", "B 2.52 -1.37 -0.43", "B 0.07 2.87 -0.43", "B -2.50 -1.44 -0.19"], "next_states_found": [{"higher_by_eV": {"HSE06": 0.04}, "net_spin_μB": 2, "structure": "One V lies 1.66 Å along the normal from a site of N, with 3 B at 2.08 Å. The sheet bends by 0.6 Å across the cell."}, {"higher_by_eV": {"HSE06": 0.51}, "net_spin_μB": 6, "structure": "One V lies 1.94 Å along the normal from a site of N, with 3 B at 2.30 Å. The sheet bends by 0.5 Å across the cell."}]}, {"charge": -1, "method": "HSE06", "net_spin_μB": 1, "structure": "One V lies 1.72 Å along the normal from a site of N, with 3 B at 2.07 Å. The sheet bends by 0.7 Å across the cell.", "largest_moments_μB": ["V 1.09"], "Bader_charges_e": ["V +0.37"], "one_electron_levels_in_the_gap_eV": {"HSE06": ["0.15: up, filled, 76% on N, 21% on B", "0.49: up, filled, 85% on N, 15% on B", "2.14: up, filled, 52% on V, 33% on B, 16% on N", "2.25: up, filled, 51% on V, 35% on B, 14% on N", "2.52: up, filled, 87% on V, 8% on B", "3.39: up, filled, 51% on V, 36% on B, 13% on N", "5.36: up, empty, 70% on V, 18% on B, 12% on N", "5.62: up, empty, 61% on V, 26% on B, 13% on N", "0.15: down, filled, 77% on N, 21% on B", "0.49: down, filled, 85% on N, 15% on B", "2.57: down, filled, 45% on V, 40% on B, 15% on N", "2.61: down, filled, 43% on B, 41% on V, 16% on N", "3.69: down, filled, 48% on V, 39% on B, 13% on N", "5.37: down, empty, 56% on V, 28% on B, 16% on N"], "r²SCAN+rVV10 with spin–orbit coupling": ["0.02: filled", "0.18 (×2): filled", "0.49 (×2): filled", "2.23: filled", "2.34: filled", "2.56: filled", "2.59: filled", "2.98: filled", "3.06: filled", "3.27: filled", "4.45: empty", "4.69: empty", "4.72: empty", "4.79: empty"]}, "charge_correction_eV": 0.93, "nearest_atoms": ["V 0.00 0.00 -2.36", "B 0.00 -1.46 -0.88", "B 1.25 0.74 -0.90", "B -1.25 0.75 -0.90", "N -1.24 2.17 -0.47", "N 1.24 2.17 -0.47", "N 1.25 -2.16 -0.48", "N -1.25 -2.16 -0.49", "N 2.49 0.00 -0.54", "N -2.49 0.00 -0.54", "B 0.00 2.88 -0.38", "B 2.48 -1.43 -0.43", "B -2.48 -1.43 -0.44"], "next_states_found": [{"higher_by_eV": {"HSE06": 0.16}, "net_spin_μB": 3, "structure": "One V lies 1.75 Å along the normal from a site of N, with 3 B at 2.10 Å. The sheet bends by 0.8 Å across the cell."}, {"higher_by_eV": {"HSE06": 0.58}, "net_spin_μB": 5, "structure": "One V lies 2.06 Å along the normal and 0.23 Å sideways from a site of N, with 3 B at 2.19 and 2.47 (×2) Å. Of the host's atoms, these have drawn together: B–B from 2.50 to 1.91 Å. The sheet bends by 0.5 Å across the cell."}]}], "the_same_neutral_atoms_as_another_defect": {"lower_by_eV": {"HSE06": 0.4, "r²SCAN+rVV10": 0.81}, "method": "HSE06", "net_spin_μB": 0, "structure": "One B lies 0.82 Å along the normal and 0.10 Å sideways from a site of N, with 2 B at 1.65 Å and 1 V at 1.82 Å. One V lies 1.24 Å along the normal and 0.23 Å sideways from a site of B, with 2 N at 1.82 Å and 3 B at 1.82 and 2.70 (×2) Å. Those two sites are 1.44 Å apart. The sheet bends by 0.9 Å across the cell."}, "run_times": ["r²SCAN+rVV10 single point in our DFT code (50 atoms): 9 s on 4 vCPUs (AMD EPYC).", "r²SCAN+rVV10 rough relaxations of the search, up to eight in turn, in our DFT code, 20 runs (50 atoms): 105 to 6,511 s each on 4 vCPUs (AMD EPYC 9755).", "relaxations with a learned potential, and not DFT (50 atoms): 3 s on one shared H100.", "r²SCAN+rVV10 single point in our DFT code, 7 runs (162 atoms): 28 to 3,471 s each on 16 vCPUs (AMD EPYC, AMD EPYC 9755, Intel Xeon 6975P-C, Intel Xeon Platinum 8488C).", "r²SCAN+rVV10 relaxation in our DFT code, 16 runs (162 atoms): 290 to 2,331 s each on 16 vCPUs (AMD EPYC 9755, Intel Xeon 6975P-C).", "HSE06 single point in our DFT code (162 atoms): 16 s on one H200.", "HSE06 relaxation in our DFT code, 17 runs (162 atoms): 19 to 256 s each on one H100.", "r²SCAN+rVV10 search for a lower electronic state in our DFT code, 6 runs (162 atoms): 254 to 4,435 s each on 16 vCPUs (AMD EPYC 9755, Intel Xeon 6975P-C).", "HSE06 search for a lower electronic state in our DFT code, 8 runs (162 atoms): 41 to 202 s each on one H100.", "screened hybrid single point in our DFT code (162 atoms): 33 s on one H200.", "screened hybrid single point with a search for a lower electronic state in our DFT code, 5 runs (162 atoms): 101 to 632 s each on one H100.", "rev-vdW-DF2 single point in our DFT code (162 atoms): 27 s on 16 vCPUs (AMD EPYC).", "rev-vdW-DF2 relaxation with a search for a lower electronic state in our DFT code, 5 runs (162 atoms): 207 to 2,640 s each on 16 vCPUs (AMD EPYC 9755, Intel Xeon 6975P-C).", "r²SCAN+rVV10 spin–orbit single point in our DFT code (162 atoms): 14 s on one H200.", "r²SCAN+rVV10 spin–orbit single point with a search for a lower electronic state in our DFT code, 5 runs (162 atoms): 30 to 311 s each on one H100."]}